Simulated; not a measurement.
{"formula": "YAgF4", "space_group": "Cmmm", "property": "effective masses", "method": {"name": "r²SCAN without spin–orbit coupling or phonons, as the bare bands' conductivity masses, averaged over each edge's carriers at 300 K", "program": "The DFT code and BoltzTraP2 26.3.1", "known_error": "We have no test on bands as narrow as its holes', whose masses depend strongly on the functional, and whose real carriers often hop as small polarons, while in our tests the electrons' masses of 12 semiconductors were 8% off HSE06's."}, "notes": ["A carrier's mass is the harmonic mean over directions.", "The distance to the next band is the least at one k-point, among the states within 0.1 eV of the edge.", "Values are capped at 50 mₑ. A heavier mass is only rough, and the interpolation's noise can make it far too light.", "Coordinates of k are in the reciprocal axes of the conventional cell.", "The remaining notes are on the crystal's structure and ground state.", "r²SCAN puts Cu's and Ag's filled d levels too high, so such a compound's gap is typically 1 to 2 eV too narrow, and can close."], "caution": "The crystal's structure or ground state is in some doubt; see the notes after the results.", "values": {"electron_mass_mₑ": 0.62, "electron_masses_by_direction_mₑ": {"along c": 0.6, "along a": 0.62, "along b": 0.66}, "electron_density_of_states_mass_mₑ": 0.62, "effective_density_of_conduction_states_at_300_K_per_cm3": 1.2e+19, "conduction_bottom_at": "Γ", "distance_to_the_next_conduction_band_eV": 2.14, "hole_mass_mₑ": 6.5, "hole_masses_by_direction_mₑ": {"along c": 2.9, "along a": 8.5, "along b": "over 50"}, "hole_density_of_states_mass_mₑ": 12, "effective_density_of_valence_states_at_300_K_per_cm3": 1e+21, "valence_top_at": "zone-boundary point k = (0.5, 0.5, 0)", "distance_to_the_next_valence_band_eV": 0.29}, "structure": {"cell": {"a": 7.475, "b": 7.699, "c": 3.585}, "sites": [["Ag", "2a", 0, 0, 0], ["Y", "2c", 0.5, 0, 0.5], ["F", "4h", 0.2151, 0, 0.5], ["F", "4i", 0, 0.329, 0]], "relaxed_in": "r²SCAN", "starting_structure": "a calculated one from the Alexandria database"}, "ground_state": {"method": "r²SCAN", "program": "dft", "energy_above_hull_meV_per_atom": 161, "magnetic_order": "none"}, "notes_on_the_results": {"notes": ["Holes, whose edge lies at the zone-boundary point k = (0.5, 0.5, 0): 2.92 mₑ along c, 8.48 along a and 7500 along b, with a harmonic mean of 6.52. Their density-of-states mass, with all bands and valleys, is 12.0 mₑ. At the edge's own wavevector, the next band lies 0.39 eV lower. Among the states within 0.1 eV of the edge, that vertical distance falls to about 0.29 eV.", "The remaining notes are on the crystal's structure and ground state.", "The crystal lies 161 meV per atom above another structure of this formula, one built by analogy with a form of KGdF₄, in space group Pnma."]}, "run_times": {"this_property": ["r²SCAN single point with band energies, 6 runs (6 atoms, 90 k-points): from 6 s (bands at 1 k-point) to 21 s (bands at 266 k-points) on 4 vCPUs (Intel Xeon), summing to 81 s.", "BoltzTraP2, band interpolation and Boltzmann transport (6 atoms, 3 bands, 411 irreducible k-points): 8 s on 4 vCPUs (AMD EPYC).", "Together these used 5.9 vCPU-minutes."]}}